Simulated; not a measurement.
{"step": "Pt(CH3)(CO)2* → Pt(CH3)(CO)* + CO*", "face": "PtSi(011)", "about": "Part of a network of reactions for the thermal atomic layer deposition of PtSi on itself. The slab was cut from the crystal at rev-vdW-DF2's lattice (a = 5.657, b = 3.626, c = 5.967 Å), and is 8.2 Å thick, with its lowest 50% of atoms held and Si outermost. In rev-vdW-DF2 it had the lowest surface energy of 37 endings of 9 low-index faces that aren't polar, each in its smallest cell, at chemical potentials midway between those of the film's equilibria with its two neighbouring solids. In rev-vdW-DF2's tests of this slab with Cl, CO and an adatom, a finer k-mesh than the energies' moved an energy of adsorption by up to 0.02 eV (1.4%), and more held layers by 0.11 eV (9.7%), where the percentages are of those energies' mean size.", "method": "Plane-wave PAW DFT in our DFT code. rev-vdW-DF2 made the structures and vibrations, from starts that learned potentials proposed, and r²SCAN+rVV10, optB88-vdW and RPBE are single points on those structures. optB88-vdW is close kin to rev-vdW-DF2, so their agreement shows little, and RPBE has no dispersion, so it binds large fragments too weakly. A star marks what is adsorbed. Each fragment is alone in its cell on a clean face, where a film that grows is crowded and rough. Energies are electronic, with no zero-point energy unless they say so. The slab is Pt48Si48, with its lowest 48 atoms held, in a cell of 1.58 nm² by 25 Å, with a dipole correction. Its k-mesh is 2×2 shifted for structures and 2×2 shifted for energies, which are extrapolated from a Gaussian smearing of 0.2 eV. Each energy had a search for lower electronic states. rev-vdW-DF2's also tested for a magnet, and the other methods have spin only where it found one. Wavenumbers are with the slab held still, so by the reduced mass the stretch of a bond to one of its atoms is too low, by up to about half where that atom is much the lighter. Reactants and products are each at their lowest found, and apart, from runs that aren't among those timed here. Atoms count as bonded within 1.22 times the sum of their covalent radii plus 0.1 Å, and hollows of different stacking aren't told apart.", "search": "The learned potential PET-MAD began 18 scans and 40 guesses with the bonds half made, and refined the lowest, which it also tried at 24 other places. Another learned potential climbed from 32 copies of the lowest tops. DFT tried 4 of the lowest paths, and a lower one may exist. Moves between sites and conformers are taken to be faster than the step. One calculator jumped between all these structures, which is the likely cause of any warning on its trajectory's energy.", "known_errors": ["Against 15 barriers of small molecules on Ru, Rh, Ir and NiAl, derived from measurements (three are those of functionals that match molecular beams, one of them RPBE), the mean absolute error was 0.41 eV (46% of the mean size) in rev-vdW-DF2, 0.50 (55%) in r²SCAN+rVV10, 0.35 (39%) in optB88-vdW and 0.16 (18%) in RPBE. On average rev-vdW-DF2 put the 7 from the gas 0.56 eV (77%) too low, the 5 splittings on the surface 0.29 eV (31%) too low and the 3 recombinations 0.28 eV (22%) too high. In rev-vdW-DF2, 29 differences between them of over 0.2 eV (0.87 on average) were 58% off, and 86% had the right sign. So rev-vdW-DF2 missed our pass mark (0.2 eV and 25%, with differences under 50% off and 85% right in sign). RPBE met it. Trends between faces are barely tested. No measured case had a halogen, a precursor or a large ligand, or was on Mo or a silicide.", "In all 26 whole reactions that were checked against tabulated enthalpies (of metal halides, carbonyls and RuO₄), all four methods put the way from the gaseous precursor to the film too far uphill, by a mean 1.6 to 1.9 eV a molecule (47% to 57% of the mean size). Their spread doesn't show this error, and how it's shared among the steps is unknown.", "A random 162 steps were searched again on PET-MAD alone, about three times as hard and from another seed. In rev-vdW-DF2 its top was over 0.1 eV lower (about 14% of a typical barrier) in 24, and that much higher in 11. Only 10 of the lower ones were converged saddles that lead to the products, and those were at most 0.5 eV lower.", "As a test of the program alone, VASP made r²SCAN+rVV10 single points on the same structures for 1099 steps of smaller fragments without spin. Its barriers differed from our DFT code's by a mean 0.004 eV (0.6% of their mean size), and by at most 0.03."], "outcome": "The top is a saddle that was converged on DFT's forces, with a negative curvature along its mode. DFT relaxations from its two sides gave the structures before and after it. Those could stop at 0.05 eV/Å, so either may be a shelf and no true minimum.", "top_above_the_reactants_eV": {"rev-vdW-DF2": 0.27, "r²SCAN+rVV10": 0.27, "optB88-vdW": 0.24, "RPBE": 0.33, "range": "0.09 eV, 32% of their mean size (0.03 eV without RPBE)"}, "reaction_energy_eV": {"rev-vdW-DF2": -0.14, "r²SCAN+rVV10": -0.27, "optB88-vdW": -0.07, "RPBE": -0.17, "range": "0.20 eV, 123% of their mean size (0.20 eV without RPBE)", "signs": "agree"}, "rates": {"about": "By transition-state theory, at kT/h over the highest in free energy of the top and the two sides, with no tunnelling, diffusion or count of equivalent paths. Where two fragments meet, a constant is per site, and is to be multiplied by both coverages. The adsorbate's atoms vibrate harmonically on a rigid slab, with imaginary modes and those under 50 cm⁻¹ raised to that, which understates the entropy of what is loosely bound.", "°C": [200, 300, 400], "forward": {"rev-vdW-DF2_zero_point_change_to_the_top_eV": -0.05, "rev-vdW-DF2_prefactor_over_the_top_at_300_°C_per_s": "1.6e+13", "log10_rate_constant_per_s": {"rev-vdW-DF2": [10.8, 11.2, 11.6], "r²SCAN+rVV10": [10.7, 11.2, 11.5], "optB88-vdW": [11.1, 11.5, 11.8], "RPBE": [10.1, 10.7, 11.1], "range": [1.0, 0.8, 0.7], "range_without_RPBE": [0.4, 0.3, 0.3]}}, "backward": {"rev-vdW-DF2_zero_point_change_to_the_top_eV": -0.01, "rev-vdW-DF2_prefactor_over_the_top_at_300_°C_per_s": "5.8e+12", "log10_rate_constant_per_s": {"rev-vdW-DF2": [8.6, 9.3, 9.9], "r²SCAN+rVV10": [7.1, 8.1, 8.8], "optB88-vdW": [9.6, 10.2, 10.6], "RPBE": [7.5, 8.4, 9.1], "range": [2.5, 2.1, 1.8], "range_without_RPBE": [2.5, 2.1, 1.8]}}}, "in_rev-vdW-DF2": {"apart": {"Pt(CH3)(CO)2*": "Pt to 1 Pt and 2 Si", "Pt(CH3)(CO)*": "Pt to 2 Pt and 2 Si", "CO*": "C to 1 Si"}, "along_the_path": {"before": {"eV_against_the_top_on_the_structures_mesh": -0.16, "parting_Pt1–C6_Å": 2.19, "bonded": "Pt to 1 Pt and 1 Si; C to 1 Si"}, "top": {"eV_against_the_top_on_the_structures_mesh": 0.0, "parting_Pt1–C6_Å": 3.06, "bonded": "Pt to 1 Pt and 1 Si; C to 1 Si"}, "after": {"eV_against_the_top_on_the_structures_mesh": -0.05, "parting_Pt1–C6_Å": 4.03, "bonded": "Pt to 2 Pt and 1 Si; C to 1 Si"}}, "at_the_top": {"bonds_to_the_slab_Å": {"Pt1–Si(s)": [2.36], "Pt1–Pt(s)": [2.79], "C6–Si(s)": [1.87]}, "own_bonds_Å": {"Pt1–C2": 2.11, "C2–H3": 1.1, "C2–H4": 1.1, "C2–H5": 1.09, "C6–O7": 1.15, "Pt1–C8": 1.91, "C8–O9": 1.15}, "bader_charge_e": -0.72, "bader_charges_e": {"Pt1": -0.07, "C2": -0.11, "H3": 0.01, "H4": 0.01, "H5": 0.01, "C6": 0.57, "O7": -1.04, "C8": 0.99, "O9": -1.11}, "work_function_eV": {"clean": 5.07, "with_it": 5.0}, "d_band_centre_of_the_bonded_atoms_when_clean_eV": -3.27, "largest_move_of_a_slab_atom_Å": 0.18, "wavenumbers_cm-1": "49i 27i 26 42 48 59 63 77 112 136 227 325 348 391 434 451 502 758 823 1186 1404 1418 1950 2004 2959 3043 3068", "structure_Å": "Pt1 0.00 0.00 1.34; C2 -0.37 -1.22 3.02; H3 0.51 -1.85 3.23; H4 -1.23 -1.85 2.76; H5 -0.60 -0.61 3.89; C6 2.98 0.62 1.70; O7 3.19 0.56 2.83; C8 -0.19 1.60 2.36; O9 -0.16 2.49 3.09; Pt(s) 0.92 0.52 -1.25; Si(s) 0.73 -1.79 -0.01; Si(s) 3.11 0.75 -0.16"}}, "doubts": ["Some of these results are doubtful; see the notes after them."], "notes_on_the_results": {"doubts": ["Pt(CH3)(CO)* has a pose 0.21 eV lower in rev-vdW-DF2 that counts as broken, though its Pt–C distance is only 2.67 Å, so its energy depends on where a bond is taken to end."]}, "run_times": ["a search for a fragment's poses with the learned potential PET-MAD (105 atoms): 1,014 s on 16 vCPUs (AMD EPYC).", "a search for a step's saddles with the learned potential PET-MAD (105 atoms): 1,336 s on 16 vCPUs (AMD EPYC).", "rev-vdW-DF2 search for a saddle and its ends in our DFT code, with the learned potential PET-MAD choosing the steps, 2 runs (105 atoms): 1,159 to 1,727 s each on 16 vCPUs (AMD EPYC, Intel Xeon).", "rev-vdW-DF2 relaxation of a slab in our DFT code (96 atoms): 43 s on 16 vCPUs (AMD EPYC).", "rev-vdW-DF2 single point on a slab in our DFT code, with a search for lower electronic states, 3 runs (96 to 105 atoms): 25 to 691 s each on 16 vCPUs (AMD EPYC, Intel Xeon).", "r²SCAN+rVV10 single point on a slab in our DFT code, with a search for lower electronic states, 2 runs (96 to 105 atoms): 137 to 157 s each on 16 vCPUs (AMD EPYC).", "optB88-vdW single point on a slab in our DFT code, with a search for lower electronic states, 2 runs (96 to 105 atoms): 42 to 48 s each on 16 vCPUs (AMD EPYC).", "RPBE single point on a slab in our DFT code, with a search for lower electronic states, 2 runs (96 to 105 atoms): 25 to 97 s each on 16 vCPUs (AMD EPYC, Intel Xeon).", "searches for saddles and their ends with a learned potential, and not DFT (105 atoms): 13 s on one shared H100.", "rev-vdW-DF2 force constants of an adsorbate by finite differences in our DFT code, 2 runs (105 atoms): 874 to 1,233 s each on 16 vCPUs (AMD EPYC, Intel Xeon)."]}